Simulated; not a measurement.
{"formula": "Nb6Ru5Cu", "space_group": "Immm", "property": "Mössbauer parameters", "of": {"nucleus": "99Ru"}, "method": {"name": "r²SCAN", "program": "dft", "known_error": "In our tests its isomer shifts missed 11 measured ones by 0.06 mm/s on average, of a range of 1.9."}, "notes": ["The parameters are for atoms at rest. Velocities are for the γ ray of 89.4 keV. The coupling is eQVzz, for the excited level's tabulated quadrupole moment Q of +231 mb (Stone, IAEA, INDC(NDS)-0833, 2021). A site's number counts its element's sites in the structure's order.", "The isomer shift is against Ru metal, from the density at the nucleus by a straight line that is fitted to the measured shifts of 11 sites. Four of those are complex ions, which we calculated in salts of our own choice. We haven't compared this nucleus's calculated couplings with measured ones.", "Where the asymmetry is near 1, the signs and Vzz's axis say little."], "values": {"sites": {"Ru1": {"isomer_shift_mm_per_s": 0.14, "quadrupole_coupling_mm_per_s": 0.04, "Vzz_1e21_V_per_m2": 0.48, "asymmetry": 0.94, "Vzz_axis": "along c"}, "Ru2": {"isomer_shift_mm_per_s": 0.07, "quadrupole_coupling_mm_per_s": 0.28, "Vzz_1e21_V_per_m2": 3.6, "asymmetry": 0.03, "Vzz_axis": "along b"}, "Ru3": {"isomer_shift_mm_per_s": 0.09, "quadrupole_coupling_mm_per_s": 0.26, "Vzz_1e21_V_per_m2": 3.37, "asymmetry": 0.39, "Vzz_axis": "along b"}}, "mean_isomer_shift_mm_per_s": 0.09}, "structure": {"cell": {"a": 4.238, "b": 6.959, "c": 12.735}, "sites": [["Nb", "4g", 0, 0.2459, 0], ["Nb", "8l", 0, 0.2537, 0.3338], ["Ru", "2b", 0, 0.5, 0.5], ["Ru", "4i", 0, 0, 0.1719], ["Ru", "4j", 0.5, 0, 0.3421], ["Cu", "2c", 0.5, 0.5, 0]], "relaxed_in": "r²SCAN", "starting_structure": "a calculated one from the Alexandria database"}, "ground_state": {"method": "r²SCAN", "program": "dft", "energy_above_hull_meV_per_atom": 102, "magnetic_order": "none"}, "notes_on_the_results": {"notes": ["At Ru1, a coarser mesh of k-points changes the quadrupole coupling by 0.01 mm/s.", "By Löwdin's projections, Ru1's d orbitals hold 7.27 electrons, and dxy + dx²−y² − (dxz + dyz)/2 − dz² is −0.02, with z along the axis of Vzz; Ru2's d orbitals hold 7.33 electrons, and dxy + dx²−y² − (dxz + dyz)/2 − dz² is −0.05, with z along the axis of Vzz; Ru3's d orbitals hold 7.32 electrons, and dxy + dx²−y² − (dxz + dyz)/2 − dz² is −0.07, with z along the axis of Vzz. These counts move charge from anions to cations, so they compare only between sites with like neighbours, and to about 0.03 electron. A positive imbalance makes Vzz more positive, but uneven p orbitals, which aren't counted, often outweigh it."]}, "run_times": {"this_property": ["r²SCAN single point with electric field gradients, 2 runs (12 atoms): 16 s (480 k-points) and 28 s (1,080 k-points) on 16 vCPUs (Intel Xeon).", "r²SCAN single point (12 atoms, 480 k-points): 12 s on 16 vCPUs (Intel Xeon).", "Together these used 15 vCPU-minutes."]}}